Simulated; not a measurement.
{"material": "amorphous SiO₂/largely crystalline HfO₂ with an oxide layer of 50% Ge and 50% In", "family": "dipole layers between amorphous silica and largely crystalline hafnia", "design": {"dopant": "In", "codopant": "Ge", "share": 50}, "added_cations_1e14_per_cm2": {"Ge": 3.63, "In": 3.63}, "method": "Learned potentials made this structure. NEP89 quenched the two films, and PET-MAD relaxed them, and then, with every mass set to 25 u, melted the middle of the stack at 5000 K, held it at 3200 K for 4.5 ps, cooled it to 1400 K in 9 ps and then to 100 K, and relaxed it. r²SCAN at 500 eV (PAW, Γ point, dipole correction) then relaxed it for up to 12 steps, towards 0.12 eV/Å. Atoms tagged 0 stayed where the potentials put them, and those tagged 2 moved as one body. The undoped stacks' and crystalline oxides' values were calculated beforehand in the DFT code, with the same PAW files. A threshold shift is the vacuum step of a blank, which is the same stack with a layer of HfO₂, less this stack's.", "check_against_measurements": "This method missed its check: for six elements, differences between mean shifts were 0.32 V off, where 0.25 was allowed and predicting no change gives 0.44. That supports a large change's direction, and not its size. The other quantities are unchecked. No measured shift was compared for Ge. No measured shift was compared for In.", "limits": "There is no silicon channel, gate metal or fixed charge, and the layer was put at the interface by hand. The potentials have no explicit long-range electrostatics. PET-MAD's energies favour large dipoles more than r²SCAN's do, so it probably exaggerates differences between layers. The slab's free faces can set its gap. The melt's height is fixed by an assumed volume for each oxide, which the added thickness mostly repeats.", "note": "This is one small glass. Its step scatters from glass to glass by 0.6 to 1.2 V, depending on the layer, so only the mean of many is a prediction. A state's shares are as the DFT code divides it among the atoms, and another division would give other shares.", "zero_of_the_shifts": "The blank only adds HfO₂ to HfO₂, which should shift nothing, yet its vacuum step lies 0.26 ± 0.05 V from that of the stack with no layer, for an unknown cause. So the zero of these shifts is unsure by about that much, and those from the blank were mostly more negative than the measured ones. This layer's mean shift is negative from the blank and positive from the stack with no layer, so the calculation doesn't show which way it moves a threshold.", "threshold_shift_of_all_cells_V": {"mean": -0.031, "standard_error": 0.067, "cells": 126, "mean_from_the_stack_with_no_layer": 0.234}, "r2SCAN": {"vacuum_step_hafnia_less_silica_eV": -2.316, "slab_gap_eV": 3.051, "highest_filled_state_shares": {"Si": 0.01, "O": 0.95, "Hf": 0.0, "Ge": 0.01, "In": 0.03}, "lowest_empty_state_shares": {"Si": 0.02, "O": 0.52, "Hf": 0.09, "Ge": 0.05, "In": 0.32}, "threshold_shift_V": 0.808, "largest_force_left_eV_per_angstrom": 0.054, "dopants": {"Ge": {"effective_coordination_number": 3.96, "oxygen_bond_angstrom": 1.764, "share_of_its_oxygens_on_Si": 0.57, "share_of_its_oxygens_on_Hf": 0.07}, "In": {"effective_coordination_number": 4.54, "oxygen_bond_angstrom": 2.141, "share_of_its_oxygens_on_Si": 0.2, "share_of_its_oxygens_on_Hf": 0.7}}, "Si_O_Si_bridges": 40, "oxygens_on_one_Si": 16, "O_O_bonds": 0}, "structure_from_the_learned_potentials": {"cell_angstrom": [10.5, 10.5, 29.0], "elements": "Si O O O O O O Si O Si O O Si O Si Si O O O O O O O Si O Si Si Si O Si O O Si O Si O O O Si Si O O O O O O Si Si O O O O O O Si Si O O O O O Si Si O O O O Si O Si O Si O Hf Hf O Hf Hf Hf O O Hf Hf O O Hf Hf O Hf O O O O O O O Hf O Hf Hf O O O Hf O O O O O O Hf O O Hf O O O Hf O O O Hf O O O Hf O Hf O O O O O O O Hf Hf O Hf Hf O O O O O Ge In In Ge O O O Ge O O O O O In In O O O O Ge O", "tags": "0001010101010001011001101010100111000001011010011110001100101100101111101222212122212212112121222111122122112211111112222221122111212121122121111111111111111111111111", "positions_angstrom": [[4.192, 7.309, 6.18], [10.113, 2.678, 6.856], [5.676, 0.878, 5.058], [3.716, 3.243, 10.004], [7.445, 2.252, 6.563], [3.446, 8.38, 12.153], [2.158, 2.069, 6.334], [1.838, 7.44, 14.913], [2.629, 6.923, 5.952], [8.852, 0.075, 16.69], [1.363, 6.406, 8.28], [2.439, 5.446, 10.591], [7.486, 5.762, 8.514], [6.693, 7.176, 8.401], [5.198, 10.013, 5.877], [8.54, 0.313, 9.708], [8.448, 8.192, 6.313], [7.752, 5.353, 10.039], [6.521, 2.269, 12.75], [10.499, 6.681, 5.913], [5.989, 3.708, 5.19], [6.002, 7.872, 12.479], [1.405, 7.841, 10.625], [3.377, 1.341, 7.13], [8.556, 7.616, 11.23], [1.363, 6.176, 6.653], [0.515, 0.836, 11.678], [5.959, 2.256, 5.94], [9.317, 4.469, 18.154], [1.162, 3.162, 7.016], [6.44, 9.789, 6.898], [9.116, 5.182, 12.235], [1.312, 6.389, 9.894], [9.837, 0.265, 10.677], [8.837, 1.728, 7.161], [5.156, 6.067, 5.82], [8.263, 9.516, 8.716], [6.666, 4.734, 7.56], [5.213, 7.354, 9.018], [1.838, 8.469, 12.063], [4.788, 8.552, 5.274], [4.67, 4.574, 11.949], [4.798, 5.872, 9.653], [4.737, 2.256, 7.04], [5.09, 10.359, 12.101], [1.644, 3.34, 8.572], [6.424, 5.077, 5.966], [4.908, 8.793, 11.699], [4.759, 1.013, 15.063], [2.025, 1.239, 15.664], [3.776, 3.307, 16.717], [8.926, 6.031, 7.831], [8.643, 1.626, 8.768], [3.774, 10.405, 6.546], [1.34, 10.367, 16.146], [8.95, 6.051, 10.908], [4.245, 7.67, 7.778], [7.83, 5.786, 5.466], [5.106, 8.529, 10.106], [1.404, 4.589, 6.33], [1.318, 9.996, 12.169], [8.379, 5.475, 13.629], [8.938, 6.659, 6.32], [8.978, 0.225, 6.548], [10.426, 1.668, 12.924], [2.813, 1.052, 8.627], [10.336, 5.846, 10.165], [2.423, 2.332, 9.584], [1.546, 1.783, 10.813], [3.926, 4.784, 10.525], [8.374, 7.122, 13.886], [8.029, 9.513, 7.106], [9.563, 7.266, 17.726], [9.505, 1.471, 23.515], [4.257, 9.304, 22.414], [0.758, 7.865, 23.939], [6.006, 1.469, 23.516], [9.73, 5.484, 16.364], [9.505, 6.72, 23.514], [4.265, 9.385, 20.259], [2.507, 8.188, 22.122], [7.754, 9.307, 22.418], [2.506, 6.717, 23.511], [7.584, 1.568, 19.971], [0.752, 5.425, 23.881], [0.756, 4.054, 22.413], [4.224, 2.962, 18.705], [7.751, 5.427, 23.888], [2.7, 0.227, 19.506], [1.363, 10.153, 17.77], [7.757, 2.619, 23.942], [2.377, 7.669, 18.429], [6.006, 2.94, 22.126], [8.212, 1.541, 16.949], [7.757, 7.868, 23.942], [4.255, 7.866, 23.94], [7.754, 4.057, 22.416], [6.841, 5.065, 13.478], [7.518, 7.657, 17.432], [5.99, 0.21, 19.801], [7.45, 6.802, 19.292], [2.506, 2.937, 22.121], [4.254, 2.616, 23.94], [4.343, 8.198, 18.442], [7.751, 0.178, 23.89], [9.494, 0.218, 21.931], [5.369, 6.864, 17.265], [4.276, 4.222, 20.282], [0.758, 2.616, 23.939], [2.501, 0.213, 21.929], [2.348, 5.94, 19.859], [0.437, 3.656, 16.392], [4.329, 6.734, 19.867], [0.815, 3.402, 18.38], [2.467, 4.755, 18.315], [0.696, 6.632, 15.715], [5.0, 3.738, 14.691], [0.756, 9.304, 22.414], [9.504, 8.192, 22.126], [6.001, 0.217, 21.93], [0.752, 0.175, 23.883], [4.256, 4.055, 22.413], [2.502, 5.463, 21.929], [7.74, 9.603, 20.361], [6.027, 4.15, 18.294], [6.006, 6.717, 23.515], [6.0, 5.466, 21.928], [7.77, 2.906, 18.506], [9.266, 9.831, 18.134], [0.772, 4.387, 20.224], [4.256, 0.174, 23.886], [6.181, 9.238, 18.242], [6.007, 8.19, 22.127], [4.296, 1.425, 20.069], [9.493, 5.467, 21.929], [5.984, 5.49, 19.813], [9.292, 0.389, 19.917], [9.505, 2.941, 22.126], [2.506, 1.468, 23.513], [0.492, 8.418, 18.544], [4.255, 5.424, 23.884], [0.704, 9.779, 20.166], [7.703, 4.268, 20.275], [2.274, 2.064, 18.783], [1.883, 8.996, 15.491], [7.71, 8.208, 12.673], [0.65, 2.695, 14.524], [5.745, 0.216, 16.612], [6.657, 0.614, 12.203], [7.757, 9.947, 13.039], [10.216, 0.086, 15.8], [1.358, 7.591, 13.348], [3.64, 2.365, 15.178], [2.59, 3.138, 14.029], [3.272, 6.742, 15.141], [3.864, 10.152, 17.892], [7.639, 9.579, 16.166], [7.203, 0.565, 10.568], [9.321, 5.756, 19.854], [4.398, 5.321, 16.041], [5.88, 1.65, 18.154], [9.885, 2.078, 19.023], [0.538, 6.985, 19.987], [9.256, 4.575, 14.643], [5.721, 3.805, 13.094], [7.799, 6.115, 16.306]]}, "structure_after_r2SCAN": {"cell_angstrom": [10.5, 10.5, 29.0], "elements": "Si O O O O O O Si O Si O O Si O Si Si O O O O O O O Si O Si Si Si O Si O O Si O Si O O O Si Si O O O O O O Si Si O O O O O O Si Si O O O O O Si Si O O O O Si O Si O Si O Hf Hf O Hf Hf Hf O O Hf Hf O O Hf Hf O Hf O O O O O O O Hf O Hf Hf O O O Hf O O O O O O Hf O O Hf O O O Hf O O O Hf O O O Hf O Hf O O O O O O O Hf Hf O Hf Hf O O O O O Ge In In Ge O O O Ge O O O O O In In O O O O Ge O", "tags": "0001010101010001011001101010100111000001011010011110001100101100101111101222212122212212112121222111122122112211111112222221122111212121122121111111111111111111111111", "positions_angstrom": [[4.192, 7.309, 6.18], [10.113, 2.678, 6.856], [5.676, 0.878, 5.058], [3.716, 3.224, 9.988], [7.445, 2.252, 6.563], [3.409, 8.304, 12.226], [2.158, 2.069, 6.334], [1.568, 7.232, 14.911], [2.629, 6.923, 5.952], [8.5, -0.293, 16.697], [1.363, 6.406, 8.28], [2.427, 5.416, 10.58], [7.486, 5.762, 8.514], [6.693, 7.176, 8.401], [5.198, 10.013, 5.877], [8.557, 0.303, 9.696], [8.448, 8.192, 6.313], [7.74, 5.331, 10.027], [6.458, 2.155, 12.806], [10.499, 6.681, 5.913], [5.989, 3.708, 5.19], [5.956, 7.79, 12.502], [1.408, 7.811, 10.622], [3.377, 1.341, 7.13], [8.548, 7.559, 11.286], [1.363, 6.176, 6.653], [0.514, 0.76, 11.641], [5.959, 2.256, 5.94], [8.942, 4.131, 18.152], [1.162, 3.162, 7.016], [6.44, 9.789, 6.898], [8.978, 5.079, 12.225], [1.299, 6.361, 9.892], [9.891, 0.187, 10.597], [8.837, 1.728, 7.161], [5.156, 6.067, 5.82], [8.263, 9.516, 8.716], [6.666, 4.734, 7.56], [5.213, 7.354, 9.018], [1.801, 8.396, 12.085], [4.788, 8.552, 5.274], [4.602, 4.517, 11.967], [4.799, 5.864, 9.667], [4.737, 2.256, 7.04], [5.079, 10.284, 12.105], [1.644, 3.34, 8.572], [6.424, 5.077, 5.966], [4.863, 8.718, 11.729], [4.473, 0.727, 15.085], [1.688, 0.998, 15.724], [3.501, 3.032, 16.706], [8.926, 6.031, 7.831], [8.643, 1.626, 8.768], [3.774, 10.405, 6.546], [1.01, 10.111, 16.181], [8.926, 5.998, 10.923], [4.245, 7.67, 7.778], [7.83, 5.786, 5.466], [5.064, 8.498, 10.132], [1.404, 4.589, 6.33], [1.312, 9.935, 12.183], [8.234, 5.337, 13.616], [8.938, 6.659, 6.32], [8.978, 0.225, 6.548], [10.314, 1.542, 12.866], [2.813, 1.052, 8.627], [10.336, 5.806, 10.224], [2.414, 2.321, 9.585], [1.551, 1.746, 10.822], [3.914, 4.764, 10.512], [8.256, 6.972, 13.927], [8.029, 9.513, 7.106], [9.208, 6.917, 17.756], [9.082, 1.108, 23.536], [3.834, 8.941, 22.436], [0.335, 7.502, 23.96], [5.583, 1.106, 23.537], [9.454, 5.217, 16.372], [9.082, 6.357, 23.535], [3.859, 9.031, 20.275], [2.084, 7.824, 22.143], [7.332, 8.944, 22.439], [2.083, 6.354, 23.532], [7.182, 1.21, 19.987], [0.329, 5.061, 23.902], [0.333, 3.69, 22.434], [3.817, 2.634, 18.713], [7.328, 5.064, 23.909], [2.306, -0.11, 19.529], [1.006, 9.835, 17.806], [7.334, 2.256, 23.963], [2.013, 7.316, 18.434], [5.583, 2.576, 22.147], [7.788, 1.144, 16.965], [7.334, 7.505, 23.963], [3.832, 7.502, 23.961], [7.331, 3.694, 22.437], [6.696, 4.916, 13.542], [7.153, 7.297, 17.413], [5.569, -0.133, 19.811], [7.072, 6.432, 19.289], [2.083, 2.574, 22.142], [3.831, 2.253, 23.961], [3.967, 7.866, 18.424], [7.328, -0.185, 23.911], [9.071, -0.145, 21.952], [5.056, 6.557, 17.245], [3.859, 3.897, 20.297], [0.335, 2.252, 23.96], [2.078, -0.15, 21.95], [1.991, 5.584, 19.871], [0.12, 3.395, 16.425], [3.972, 6.401, 19.841], [0.41, 3.043, 18.415], [2.071, 4.38, 18.355], [0.376, 6.442, 15.679], [4.79, 3.497, 14.666], [0.333, 8.94, 22.435], [9.081, 7.829, 22.148], [5.578, -0.146, 21.951], [0.329, -0.188, 23.904], [3.833, 3.692, 22.434], [2.079, 5.1, 21.95], [7.321, 9.251, 20.378], [5.647, 3.814, 18.331], [5.583, 6.354, 23.536], [5.577, 5.103, 21.949], [7.379, 2.55, 18.528], [8.903, 9.48, 18.148], [0.36, 4.025, 20.249], [3.833, -0.189, 23.907], [5.819, 8.906, 18.24], [5.584, 7.827, 22.148], [3.891, 1.1, 20.092], [9.07, 5.104, 21.95], [5.606, 5.14, 19.842], [8.877, 0.018, 19.935], [9.082, 2.578, 22.148], [2.083, 1.105, 23.534], [0.14, 8.07, 18.556], [3.832, 5.06, 23.906], [0.297, 9.413, 20.193], [7.312, 3.901, 20.302], [1.882, 1.719, 18.788], [1.611, 8.768, 15.53], [7.663, 8.107, 12.716], [0.404, 2.515, 14.531], [5.452, -0.096, 16.626], [6.652, 0.517, 12.217], [7.731, 9.847, 13.071], [9.879, -0.226, 15.838], [1.24, 7.476, 13.318], [3.386, 2.09, 15.177], [2.362, 2.889, 14.042], [2.974, 6.496, 15.204], [3.518, 9.841, 17.95], [7.316, 9.184, 16.162], [7.254, 0.551, 10.61], [8.942, 5.4, 19.864], [4.141, 5.038, 15.982], [5.484, 1.324, 18.183], [9.471, 1.713, 19.032], [0.173, 6.629, 19.997], [9.109, 4.386, 14.594], [5.594, 3.662, 13.106], [7.504, 5.785, 16.265]]}, "run_times": ["melt and quench of 2 cells with the learned potential PET-MAD, 64 runs (166 atoms): 2,093 to 8,731 s each on 4 vCPUs (AMD EPYC, Intel Xeon).", "r²SCAN relaxation, 128 runs (166 atoms): 123 to 1,197 s each on 16 vCPUs (AMD EPYC, Intel Xeon).", "HSE06 single point, 4 runs (166 atoms): 577 to 977 s each on 16 vCPUs (AMD EPYC, Intel Xeon)."]}